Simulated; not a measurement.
{"formula": "MgPd2Cu", "space_group": "I4/mmm", "property": "orbital make-up of the electronic states", "method": {"name": "r²SCAN, with Löwdin's projections of the states", "program": "our DFT code", "known_error": "In our tests on 61 crystals, our DFT code and VASP agreed within 0.05 eV on a centre and 1 point on a share nine times in ten, but another choice of orbitals often changes a share by 10 to 60% of itself, and typically moves a centre by 0.1 eV, or by 0.3 for an early metal's d and 0.7 for a metal's p."}, "notes": ["Our DFT code projects the states on free atoms' orbitals, made orthogonal by Löwdin's method, and our own script averages over energy, so counts and shares are approximate.", "A shell's centre is the mean energy of the middle 80% of its filled states, over all its element's atoms, and its marks are the means around their 10% and 90% points. Its count includes its share of the bonds, so a formally empty shell has one too.", "Energies are from the Fermi level, and states are counted down to −12 eV. A shell may have gaps between its marks, so its centre is a mean and needn't be a level. Weight in a distant band can pull a mark far out, and the centre too.", "Densities of states are of both spins, and are converged to about 5%, except beside narrow peaks and in dips. Those at the Fermi level are averaged over about 0.1 eV, so beside a steep edge they take in its tail."], "caution": "Some of these results are doubtful; see the notes after them.", "values": {"filled_shells": {"Pd 4d": {"electrons_per_atom": 9.6, "centre_eV": -3.12, "lower_mark_eV": -4.7, "upper_mark_eV": -1.4}, "Cu 3d": {"electrons_per_atom": 9.8, "centre_eV": -2.34, "lower_mark_eV": -4.0, "upper_mark_eV": -1.3}}, "states_at_the_fermi_level_per_eV_per_atom": 0.22, "mean_states_per_eV_per_atom_in_ranges_from_the_fermi_level": {"−1.5 to 0 eV": 0.72, "−0.3 to 0 eV": 0.21, "0 to 0.3 eV": 0.22, "0 to 1.5 eV": 0.3}, "shares_at_the_fermi_level_percent": {"Pd 4d": 24, "Cu 3d": 15, "the rest": 61}, "states_at_the_fermi_level_per_eV_per_atom_of_its_element": {"Pd 4d": 0.1, "Cu 3d": 0.14}}, "structure": {"cell": {"a": 4.29, "c": 12.338}, "sites": [["Mg", "4e", 0, 0, 0.1275], ["Pd", "4c", 0, 0.5, 0], ["Pd", "4d", 0, 0.5, 0.25], ["Cu", "4e", 0, 0, 0.3771]], "relaxed_in": "r²SCAN", "starting_structure": "a calculated one, made by putting other elements into a structure from the Materials Project or the Crystallography Open Database and relaxing it with the learned potential PET-OMat"}, "ground_state": {"method": "r²SCAN", "program": "our DFT code", "energy_above_hull_meV_per_atom": 0, "magnetic_order": "none"}, "notes_on_the_results": {"notes": ["Within 1.5 eV of the Fermi level the density of states, per eV and atom and averaged over about 0.1 eV, is highest (1.92) at the lower end of that range. Within 1.5 eV of the Fermi level it is lowest (0.11) at −0.40 eV.", "The rest of the states lies in shells that aren't named, such as most elements' outer s, or in no orbital, as between the atoms. At the Fermi level it is so large that the named shells are a poor description. Most metals' empty p shells aren't projected on, so their neighbours' counts and shares take in part of that weight."]}, "run_times": {"this_property": ["Our DFT code, r²SCAN single point with density of states (8 atoms, 9×9×9 k-mesh, 16×16×16 k-mesh for the density of states): 20 s on 16 vCPUs (AMD EPYC)."]}}